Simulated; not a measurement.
{"material": "amorphous B₆₉Ca₃₁ oxide", "nominal_atomic_percent": {"B": 29.42, "Ca": 13.22, "O": 57.36}, "how_its_cells_were_made": "The learned potential PET-MAD-S 1.6 cooled 6 melts of about 102 atoms (starting temperature 2600 to 3100 K) at 70 to 86 K/ps, with its pressure corrected to DFT's, to 45% of their starting temperature, and then to 300 K in a few ps. VASP, in r²SCAN+rVV10 without spin, then relaxed each glass's atoms and volume at 0 K. Springs kept the hot anions from pairing. So fast a quench leaves more disorder than a real glass has, and the composition may really crystallise or unmix.", "cell": "Number 1 of 6. One cell's values scatter about the glass's.", "atoms_in_the_cell": {"B": 30, "Ca": 13, "O": 58}, "structure": {"method": "A learned potential's quench, last relaxed in r²SCAN+rVV10 by our DFT code.", "cubic_cell_side_angstrom": 10.395, "positions_angstrom": {"B": [[7.97, 3.14, 8.51], [5.7, 4.08, 3.47], [7.63, 5.55, 8.85], [0.03, 8.32, 5.1], [8.05, 3.19, 4.26], [3.25, 2.6, 1.16], [3.47, 1.67, 6.87], [6.63, 9.02, 0.45], [0.16, 8.96, 8.14], [10.12, 0.66, 0.77], [9.43, 6.35, 3.92], [8.85, 7.65, 9.36], [9.65, 4.19, 2.55], [8.98, 2.22, 6.34], [5.77, 2.52, 9.25], [0.71, 4.56, 9.86], [7.33, 6.3, 4.81], [2.91, 8.65, 1.6], [3.91, 1.34, 3.11], [9.24, 2.99, 0.44], [10.04, 0.09, 6.12], [5.13, 4.9, 9.67], [6.42, 7.35, 6.68], [3.05, 6.91, 3.21], [8.34, 8.89, 6.26], [1.61, 4.25, 1.61], [4.6, 0.29, 5.1], [4.68, 5.57, 1.7], [5.31, 8.32, 8.68], [1.57, 6.35, 5.09]], "Ca": [[5.49, 8.7, 3.17], [7.97, 0.36, 9.03], [2.69, 9.11, 6.88], [10.03, 5.94, 7.16], [6.65, 1.94, 1.3], [0.39, 1.25, 3.4], [5.16, 4.05, 6.69], [7.53, 6.1, 1.46], [0.25, 8.03, 1.61], [2.74, 6.61, 9.37], [1.09, 1.93, 8.55], [3.73, 0.13, 10.03], [2.53, 3.69, 4.56]], "O": [[0.18, 10.21, 1.75], [6.56, 2.89, 8.13], [6.35, 8.9, 9.41], [8.86, 4.04, 1.36], [6.92, 6.84, 3.68], [0.94, 5.25, 5.48], [4.19, 6.55, 2.55], [5.68, 1.24, 9.58], [5.27, 3.48, 10.09], [2.41, 8.04, 2.86], [4.97, 0.71, 3.77], [4.44, 5.1, 8.5], [4.47, 5.68, 0.39], [1.31, 7.65, 5.49], [9.61, 5.65, 2.79], [2.98, 0.79, 7.78], [9.27, 8.82, 8.71], [10.26, 0.55, 9.84], [6.91, 3.35, 3.51], [7.05, 8.5, 6.27], [4.8, 4.11, 4.42], [8.11, 2.69, 9.9], [9.05, 7.33, 0.23], [7.98, 2.79, 5.58], [3.92, 9.5, 1.7], [1.07, 8.0, 8.25], [7.23, 10.19, 0.82], [4.29, 1.89, 1.86], [1.01, 5.08, 8.68], [4.35, 9.39, 5.28], [9.46, 1.81, 1.29], [8.92, 2.31, 7.7], [9.26, 3.35, 3.69], [2.69, 1.55, 3.64], [10.09, 1.55, 5.8], [1.33, 5.16, 0.62], [9.96, 7.62, 3.88], [2.6, 2.1, 0.14], [2.99, 2.93, 6.7], [8.6, 10.22, 6.34], [4.01, 8.61, 8.8], [8.65, 5.84, 4.96], [2.22, 8.26, 0.52], [6.54, 6.16, 5.98], [5.59, 7.38, 7.71], [2.91, 3.81, 1.82], [2.65, 6.11, 4.23], [9.4, 8.02, 6.13], [8.22, 6.77, 8.47], [4.56, 1.31, 6.03], [6.62, 5.49, 9.71], [6.37, 7.99, 1.25], [8.3, 4.53, 8.24], [0.4, 10.12, 7.34], [0.0, 3.4, 10.03], [0.7, 3.79, 2.49], [5.61, 4.68, 2.19], [0.17, 9.75, 4.97]]}}, "density": {"method": "The volume that VASP's r²SCAN+rVV10 gave after the learned potential's quench.", "known_error": "It was 4% from the measured density (root mean square) in 45 oxide glasses and dense films.", "g_per_cm3": 2.62}, "thermal_conductivity": {"method": "Calculated by the harmonic theory of Allen and Feldman, in r²SCAN+rVV10 without spin, by our plane-wave PAW DFT code. That relaxed the cell's atoms again at its volume, to 0.003 eV/Å, and found its force constants by perturbation theory, at 500 eV and Γ. They were interpolated to 4×4×4 wavevectors, with the long-ranged forces of the Born charges. A mode's diffusivity sums its couplings to the others by the heat flux, and we gave that sum's delta function a Gaussian's standard deviation of 1.7 meV, which is four spacings of the lower half of the modes. The modes have Bose–Einstein statistics, and the structure is frozen at every temperature. Anharmonicity, the long free paths of sound waves, any electrons' heat and a film's interfaces are left out.", "known_error": "It usually reads low, and it failed its check on films. For about 55 bulk oxide glasses at room temperature, it gave a median 0.8 of the measured value, and 0.65 to 1.1 for eight in ten. About a quarter of those were measured as diffusivities, which we multiplied by our own heat capacities. For 19 oxide and nitride films the median was 0.8 too, but that range was 0.5 to 1.6, and it predicted the changes between one laboratory's films no better than assuming none. In–Zn and In–Ga–Zn oxides read 0.45 to 0.75, and no oxide of Hf or Zr could be checked. Other temperatures are nearly unchecked, and the cold values can be much lower still, as Si₃N₄'s was at 100 K.", "at_300_k_w_per_m_k": 0.747, "along_x_y_and_z_at_300_k_w_per_m_k": [0.664, 0.726, 0.851], "by_temperature_w_per_m_k": {"100 K": 0.399, "150 K": 0.535, "200 K": 0.626, "250 K": 0.694, "300 K": 0.747, "400 K": 0.825, "500 K": 0.879, "600 K": 0.917}}, "dielectric_response": {"method": "Perturbation theory in r²SCAN+rVV10 by our DFT code, on a shifted 2×2×2 mesh, with the ions' part from the harmonic modes at Γ. One soft mode can dominate that part in a cell.", "known_error": "These weren't themselves checked against measurements. In 356 oxide cells both constants were a median 2% above those of a method in VASP, whose static constant erred by about 25% against measured oxides. That one was 1.6 to 1.8 times too high for five of nine films with much La or Zr, and only 0.4 to 0.6 of the four highest measured constants, those of Nb₂O₅, SrTa₂O₆, LaLuO₃ and a bismuth borate.", "electronic_dielectric_constant": 2.66, "static_dielectric_constant": 7.34, "mean_born_charges_e": {"B": 2.21, "Ca": 2.4, "O": -1.68}}, "run_times": ["r²SCAN+rVV10 relaxation, perturbation theory with a field and Allen–Feldman sums in our DFT code (101 atoms): 354 s on 16 vCPUs (AMD EPYC)."]}